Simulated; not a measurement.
{"formula": "LaAlSi2", "space_group": "Pnma", "property": "orbital make-up of the electronic states", "method": {"name": "r²SCAN, with Löwdin's projections of the states", "program": "our DFT code", "known_error": "In our tests on 61 crystals, our DFT code and VASP agreed within 0.05 eV on a centre and 1 point on a share nine times in ten, but another choice of orbitals often changes a share by 10 to 60% of itself, and typically moves a centre by 0.1 eV, or by 0.3 for an early metal's d and 0.7 for a metal's p."}, "notes": ["Our DFT code projects the states on free atoms' orbitals, made orthogonal by Löwdin's method, and our own script averages over energy, so counts and shares are approximate.", "A shell's centre is the mean energy of the middle 80% of its filled states, over all its element's atoms, and its marks are the means around their 10% and 90% points. Its count includes its share of the bonds, so a formally empty shell has one too.", "Energies are from the Fermi level, and states are counted down to −12 eV, or −17 for La 5d, Al 3p and Si 3p. A shell may have gaps between its marks, so its centre is a mean and needn't be a level. Weight in a distant band can pull a mark far out, and the centre too.", "Densities of states are of both spins, and are converged to about 5%, except beside narrow peaks and in dips. Those at the Fermi level are averaged over about 0.1 eV, so beside a steep edge they take in its tail.", "The rest of the states lies in shells that aren't named, such as most elements' outer s, or in no orbital, as between the atoms. Most metals' empty p shells aren't projected on, so their neighbours' counts and shares take in part of that weight.", "The d shell of La is wide enough to take in part of the neighbours' states, so its weight in the filled states and at the Fermi level can be too high.", "The f shell of La is empty in the free atom, so its count is mixed in from other states, and its weight in the filled states and at the Fermi level depends much on the projection."], "values": {"filled_shells": {"La 5d": {"electrons_per_atom": 2.3, "centre_eV": -2.79, "lower_mark_eV": -8.1, "upper_mark_eV": -0.4}, "La 4f": {"electrons_per_atom": 0.2, "centre_eV": -1.47, "lower_mark_eV": -5.3, "upper_mark_eV": -0.1}, "Al 3p": {"electrons_per_atom": 1.9, "centre_eV": -4.79, "lower_mark_eV": -10.1, "upper_mark_eV": -1.2}, "Si 3p": {"electrons_per_atom": 2.8, "centre_eV": -3.88, "lower_mark_eV": -7.7, "upper_mark_eV": -1.2}}, "states_at_the_fermi_level_per_eV_per_atom": 0.43, "mean_states_per_eV_per_atom_in_ranges_from_the_fermi_level": {"−1.5 to 0 eV": 0.38, "−0.3 to 0 eV": 0.49, "0 to 0.3 eV": 0.43, "0 to 1.5 eV": 0.61}, "shares_at_the_fermi_level_percent": {"La 5d": 32, "Si 3p": 24, "Al 3p": 11, "La 4f": 9, "the rest": 24}, "states_at_the_fermi_level_per_eV_per_atom_of_its_element": {"La 5d": 0.54, "La 4f": 0.16, "Al 3p": 0.19, "Si 3p": 0.21}}, "structure": {"cell": {"a": 13.887, "b": 4.209, "c": 11.16}, "sites": [["La", "4c", 0.0563, 0.25, 0.2433], ["La", "4c", 0.3019, 0.25, 0.4637], ["Al", "4c", 0.0598, 0.25, 0.5551], ["Al", "4c", 0.3117, 0.25, 0.167], ["Si", "4c", 0.0234, 0.25, 0.96], ["Si", "4c", 0.1075, 0.25, 0.7746], ["Si", "4c", 0.2782, 0.25, 0.7455], ["Si", "4c", 0.3745, 0.25, 0.951]], "relaxed_in": "r²SCAN", "starting_structure": "a calculated one from the Alexandria database"}, "ground_state": {"method": "r²SCAN", "program": "our DFT code", "energy_above_hull_meV_per_atom": 80, "magnetic_order": "none"}, "notes_on_the_results": {"notes": ["Within 1.5 eV of the Fermi level the density of states, per eV and atom and averaged over about 0.1 eV, is highest (0.84) at the upper end of that range. Within 1.5 eV of the Fermi level it is lowest (0.26) at −1.45 eV.", "The remaining notes are on the crystal's structure and ground state.", "The crystal lies 80 meV per atom above another structure of this formula, a measured one (COD 7222181) in space group P-3m1."]}, "run_times": {"this_property": ["Our DFT code, r²SCAN single point with density of states (32 atoms, 108 k-points, 480-point k-mesh for the density of states): 84 s on 16 vCPUs (AMD EPYC)."]}}